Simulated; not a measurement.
{"formula": "Ca4MnO5", "space_group": "I4/m", "property": "quasiparticle band gap", "method": {"name": "G₀W₀ from r²SCAN, without phonons or spin–orbit coupling, but for the values that name the coupling", "program": "VASP 6.6.1", "known_error": "In our tests on 16 magnetic insulators of 3d metals, G₀W₀ from r²SCAN missed the measured gap, mostly an optical one, by 0.35 eV on average and by 1.1 at worst, and was usually too narrow."}, "notes": ["The d orbitals of Mn are filled as in the ground state, but neither r²SCAN nor G₀W₀ has a U.", "Whether the gap is direct is judged in the zone of the magnetic cell, which is 4 times as large as the crystal's primitive cell and folds its bands.", "Excitations within a partly filled d shell can absorb light far below this gap.", "VASP gives the quasiparticle levels, in the ground state's magnetic order, and our own scripts extrapolate them in k-points and basis and interpolate them between k-points.", "The remaining notes are on the crystal's structure and ground state.", "r²SCAN+U can choose the wrong magnetic order, or give one to a crystal that really has none."], "caution": "Some of these results are doubtful; see the notes after them.", "structure": {"cell": {"a": 7.456, "c": 4.746}, "sites": [["Ca", "8h", 0.2027, 0.3994, 0], ["Mn", "2a", 0, 0, 0], ["O", "2b", 0, 0, 0.5], ["O", "8h", 0.0959, 0.7076, 0]], "relaxed_in": "r²SCAN+U (U = 1.7 eV on Mn)", "starting_structure": "a calculated one from the Alexandria database"}, "values": {"band_gap_eV": 4.88, "gap_type": "direct, or nearly so", "least_direct_gap_eV": 4.88, "numerical_error_eV": 0.16, "band_gap_with_spin_orbit_eV": 4.88, "band_gap_in_r²SCAN_eV": 2.77, "quasiparticle_weight_at_valence_top": 0.74, "quasiparticle_weight_at_conduction_bottom": 0.83}, "ground_state": {"method": "r²SCAN+U", "program": "our DFT code", "energy_above_hull_meV_per_atom": 16, "band_gap_eV": 3.46, "magnetic_order": "antiferromagnetic"}, "notes_on_the_results": {"notes": ["Other k-points, in another valley or along a flat band, lie so near an edge in energy that whether the gap is direct is too close to tell.", "By their charge within the atoms' spheres, the states at the top are 56% Mn d and 30% O p, and those at the bottom 31% Ca s and 15% O s. At the k-points that were calculated, the lowest empty level with 35% or more of its charge in d orbitals lies 0.25 eV above the bottom. It has 61% in them, with most on Ca. In r²SCAN a d level is the lowest. In these runs r²SCAN's own gap is 2.77 eV, and these two states lie 3.33 eV apart in it. The electrons' permittivity ε∞, in the RPA on r²SCAN's orbitals, is 3.5 on the finest mesh. The quasiparticles' weights Z are 0.74 at the top and 0.83 at the bottom.", "Convergence: meshes of 4 and 8 k-points, with the screening and the empty bands cut off at 100 eV, put the two edge states 4.63 eV apart. Extrapolating the mesh changes that by 0.00 eV, and extrapolating the basis by +0.26 eV. These steps are numerical, and only their sum is G₀W₀'s gap. The basis's effect was found on a coarse mesh, in the chemical cell with parallel spins, with cutoffs of up to 400 eV, and carried to these states by a fit on their orbitals. The gap's numerical error is about ±0.16 eV, mostly from the basis.", "With spin–orbit coupling and the spins along c, the gap is 4.88 eV and the lowest empty d level lies 0.25 eV above the bottom. The shifts are those of like states in self-consistent r²SCAN+U, at the edges' k-points and others near them in energy. That run has a U of 4 eV, starts from the collinear filling of the d orbitals, and tries no other."]}, "run_times": {"this_property": ["VASP, G₀W₀@r²SCAN quasiparticle energies with ground states in r²SCAN+U and r²SCAN, 3 runs (spin-polarised): from 33 min (10 atoms, 3 k-points, 2,432 bands, 400 eV screening cutoff) to 62 min (40 atoms, 2×2×2 k-mesh, 1,376 bands, 100 eV screening cutoff) on 32 vCPUs, summing to 2.3 h.", "VASP, G₀W₀@r²SCAN quasiparticle energies with ground states in r²SCAN+U and r²SCAN, 2 runs (10 atoms, 3 k-points, spin-polarised): 2.2 min (336 bands, 100 eV screening cutoff) and 9.5 min (1,296 bands, 260 eV screening cutoff) on 16 vCPUs (AMD EPYC).", "VASP, r²SCAN+U band energies with and without spin–orbit coupling, including ground states in r²SCAN+U and r²SCAN (40 atoms, 1 k-point, spin-polarised): 70 min on 16 vCPUs (AMD EPYC).", "Together these used 94 vCPU-hours."]}}